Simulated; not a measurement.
{"stack_from_the_bottom_up": "W(110) | Al3Ti(112)", "subject": "The electrical resistance and the adhesion of a clean, sharp join of two conductors, as at the floor of a via in a chip's wiring.", "series": ["Sharp joins with W(110) (what changes is the other conductor, and with it the match of the lattices)", "Sharp joins with Al3Ti(112) (what changes is the other conductor, and with it the match of the lattices)"], "method": {"structure": "Plane-wave PAW r²SCAN in our DFT code, at 0 K, with a smooth cutoff centred on 450 eV and no spin–orbit coupling. The slab has 120 atoms and 84 Å², with vacuum beyond it and a dipole correction. Its crystals share one plane lattice, at which each bulk was relaxed along the normal. Each lead's outer planes keep that bulk's spacing, and the upper ones move as one block. The rest was relaxed with 10 k-points in the plane and 0.2 eV of Gaussian smearing, without spin.", "search": "The learned potentials PET-MAD-XS and PET-MAD proposed forms, in 360 relaxations and short anneals. Those varied each crystal's translation and twin, and the number of each lead's atoms at its face (by whole formula units), which come from or go to its bulk. 2 of 2 independent searches ended within 0.01 J/m² of PET-MAD's lowest. r²SCAN relaxed 3 forms, and the lowest that kept both leads' crystals whole is given, whose start PET-MAD had put 0.01 J/m² over its own. The faces, their terminations and orientation, and the repeat were chosen, and not searched. The interfaces were kept sharp, so mixing and reaction weren't tried.", "resistance": "Landauer transmission at zero bias between two semi-infinite perfect crystals, from plane-wave PAW DFT in our DFT code, in r²SCAN, PBEsol, LAK (the meta-GGA of Lebeda, Aschebrock and Kümmel) and PBEsol+SOC (with spin–orbit coupling), all on one structure. The junction's potential comes from a slab of 240 atoms, with about 15 Å or more of each crystal, k-points that span 38 Å or more, a Gaussian smearing of 0.1 eV and no search for lower electronic states. Each crystal's potential comes from a bulk run of its own. The plane waves fade out smoothly around 360 eV in r²SCAN, 330 eV in PBEsol, 570 eV in LAK and 330 eV in PBEsol+SOC. The conductance per area, G, is averaged over the electrons' energies at 300 K, with the atoms at rest, and is summed over 56 inequivalent k-points in r²SCAN, on a fixed mesh of 18×6. With G₁ and G₂ the perfect crystals' ballistic conductances, the specific resistance is 1/G − (1/G₁ + 1/G₂)/2, a formula that takes the arriving electrons' directions to be randomised. 1 fΩ m² is 10⁻¹⁵ Ω m².", "adhesion": "The work of adhesion parts two materials. A bare lead is left with a perfect, pure face, for which any atoms come from or go to its bulk. Each half keeps the stack's plane lattice, and was shaken and relaxed by r²SCAN, with no search for reconstructions. The energies are single points with 22 k-points and 0.15 eV of smearing, extrapolated to none, each with a search for lower electronic states, which tries other magnetic orders in r²SCAN only. PBEsol and RPBE use r²SCAN's structures, scaled evenly to their own mean volume of the two leads."}, "checks_and_errors": {"resistance": "This method missed its lab check. On sharp joins of 27 pairs of elemental metals, the main method differed from the resistances measured in cold, mostly sputtered multilayers by a factor of 1.8 on average, with 16 too high, and several off by over threefold. A magnet counted by a quarter of the sum of its two spins' resistances. Without the 4 pairs that mix most in those samples the mean factor was 1.6. Where two pairs' measurements differ by over 75%, it ordered them rightly 83% of the time. Through a layer of h-BN it was many orders of magnitude under the one measurement, whose transferred sheet may not have been in clean contact. We found no usable measurement for a conducting liner, a residue or a compound's join. As a second code, SIESTA with TBtrans repeated 88 of our smaller junctions in PBEsol, on the same structures and by the same formula. Of those, 53 had a liner or residue, and 81 were drawn at random. It gave no result on 2 more. It hadn't finished 2 more. Our DFT code's whole resistance differed from SIESTA's by a median 1.9%, and by at most 17%.", "adhesion": "Works of adhesion missed our lab check, on 12 similar pairs, nearly all with Cu. Clean cells at 0 K differed from the measurements, most of which were made hot, by 99% of their size on average (10 too high).", "our_tests_of_these_stacks": "In 12 stacks, longer leads with refined k-points moved the resistance by under 4%, but by 9% through graphene. In eight, denser k-points moved the work by under 1%. Relaxing 4 Å more of each lead moved the work by up to 3%, and the resistance by up to 4% in six joins and by 5, 9 and 21% through three crystalline films. In 12 joins drawn at random, a search of twice the effort from another seed found a form over 0.01 J/m² lower once, by 0.02 J/m². Another orientation can change both values far more. ", "limits": "A real join is often rough, mixed or contaminated. A small repeat has no widely spaced misfit dislocations, and fixes the crystals' orientation and strain."}, "layers_in_r²SCAN": {"lower W": {"crystal": "bcc", "surface_cells": 12, "principal_strains_in_the_plane_percent": [-0.7, -1.1], "strain_along_the_normal_percent": 0.7}, "upper Al3Ti": {"crystal": "D022", "surface_cells": 3, "principal_strains_in_the_plane_percent": [1.1, 0.7], "strain_along_the_normal_percent": -0.3, "least_angle_between_its_closest_rows_and_those_of_the_crystal_below_deg": 0}, "atoms_added_to_the_lower_and_the_upper_lead's_perfect_face": [0, 0]}, "resistance": {"by_method": {"r²SCAN": {"specific_resistance_fOhm_m2": 2.28, "conductance_per_fOhm_m2": 0.2596, "perfect_crystal's_ballistic_conductance_per_fOhm_m2": {"lower W": 0.831, "upper Al3Ti": 0.517}, "percent_of_channels_reflected": {"lower W": 68.8, "upper Al3Ti": 49.8}, "percent_that_must_reflect_for_want_of_a_channel_at_the_same_wavevector_of_this_cell": {"lower W": 39.0, "upper Al3Ti": 1.0}, "change_in_the_resistance_on_every_other_k_point_percent": -1.8}, "PBEsol": {"specific_resistance_fOhm_m2": 2.1, "conductance_per_fOhm_m2": 0.2759, "perfect_crystal's_ballistic_conductance_per_fOhm_m2": {"lower W": 0.912, "upper Al3Ti": 0.514}, "percent_of_channels_reflected": {"lower W": 69.7, "upper Al3Ti": 46.3}, "percent_that_must_reflect_for_want_of_a_channel_at_the_same_wavevector_of_this_cell": {"lower W": 44.0, "upper Al3Ti": 1.0}, "change_in_the_resistance_on_every_other_k_point_percent": -1.2}, "LAK": {"specific_resistance_fOhm_m2": 2.65, "conductance_per_fOhm_m2": 0.2319, "perfect_crystal's_ballistic_conductance_per_fOhm_m2": {"lower W": 0.723, "upper Al3Ti": 0.517}, "percent_of_channels_reflected": {"lower W": 67.9, "upper Al3Ti": 55.1}, "percent_that_must_reflect_for_want_of_a_channel_at_the_same_wavevector_of_this_cell": {"lower W": 32.0, "upper Al3Ti": 5.0}, "change_in_the_resistance_on_every_other_k_point_percent": -0.2}, "PBEsol+SOC": {"specific_resistance_fOhm_m2": 2.25, "conductance_per_fOhm_m2": 0.2577, "perfect_crystal's_ballistic_conductance_per_fOhm_m2": {"lower W": 0.763, "upper Al3Ti": 0.512}, "percent_of_channels_reflected": {"lower W": 66.2, "upper Al3Ti": 49.7}, "percent_that_must_reflect_for_want_of_a_channel_at_the_same_wavevector_of_this_cell": {"lower W": 34.0, "upper Al3Ti": 1.0}, "change_in_the_resistance_on_every_other_k_point_percent": -1.1}}, "range_across_methods_as_percent_of_their_mean": 23.7, "what_it_adds_to_a_via_of_10_by_10_nm_in_r²SCAN_ohm": 22.8, "specific_resistance_if_the_join_scattered_every_electron_at_random_from_r²SCAN's_leads_fOhm_m2": 1.57}, "adhesion": {"lower W | upper Al3Ti": {"work_of_adhesion_J_m2": {"r²SCAN": 4.44, "PBEsol": 4.57, "RPBE": 3.85}, "work_functions_of_the_parted_faces_in_r²SCAN_eV": {"lower half": 4.91, "upper half": 4.1}}}, "other_low_forms": [{"r²SCAN_energy_over_the_given_form_J_m2": 0.005, "r²SCAN_specific_resistance_fOhm_m2": 2.23}], "with_copper_for_comparison": {"Cu(111) | W(110)": {"specific_resistance_fOhm_m2": {"r²SCAN": 3.02, "PBEsol": 2.52, "LAK": 4.1, "PBEsol+SOC": 2.96}, "work_of_adhesion_J_m2": {"r²SCAN": 3.84, "PBEsol": 4.06, "RPBE": 3.1}}, "Cu(111) | Al3Ti(112)": {"specific_resistance_fOhm_m2": {"r²SCAN": 1.34, "PBEsol": 1.35, "LAK": 1.33}, "work_of_adhesion_J_m2": {"r²SCAN": 2.78, "PBEsol": 2.97, "RPBE": 2.19}}}, "bonds_and_charges_in_r²SCAN": {"lower W | upper Al3Ti": {"spacing_of_the_two_first_layers_A": 2.25, "their_ranges_of_heights_A": [0.1, 0.23], "pairs_of_the_two_materials": {"W-Al": {"shortest_A": 2.63, "within_3.19_A": {"per_nm2": 31.1, "mean_A": 2.8}}, "W-Ti": {"shortest_A": 2.66, "within_3.48_A": {"per_nm2": 12.0, "mean_A": 2.89}}}, "atoms_at_the_interface": {"lower W": {"W": {"atoms": 12, "mean_bader_charge_e": -0.55, "mean_hirshfeld_moment_muB": 0.0}}, "upper Al3Ti": {"Ti": {"atoms": 3, "mean_bader_charge_e": 1.03, "mean_hirshfeld_moment_muB": 0.0}, "Al": {"atoms": 9, "mean_bader_charge_e": 0.36, "mean_hirshfeld_moment_muB": 0.0}}}}, "the leads' deeper relaxed planes": {"lower W": {"W": {"atoms": 24, "mean_bader_charge_e": 0.01, "mean_hirshfeld_moment_muB": 0.0}}, "upper Al3Ti": {"Ti": {"atoms": 6, "mean_bader_charge_e": 0.89, "mean_hirshfeld_moment_muB": 0.0}, "Al": {"atoms": 18, "mean_bader_charge_e": -0.29, "mean_hirshfeld_moment_muB": 0.0}}}, "net_bader_charge_e_per_nm2": {"lower W": -7.7, "upper Al3Ti": 7.7}}, "notes": ["r²SCAN found moments of up to 0.7 μB in the stack and 0.8 μB in the upper half, counting the slab's far faces. The other methods' single points lost them, so those moments may be an artefact of r²SCAN."], "structure": {"about": "The relaxed slab. Its first 24 atoms and its next 24 are perfect crystal, which the lower and the upper lead continue.", "cell_A": [[5.4489, 0.0, 0.0], [0.0, 15.3576, 0.0], [0.0, 0.0, 34.0]], "atoms_A": [["W", 3.633, 5.119, 8.757], ["W", 2.724, 7.679, 8.757], ["W", 1.816, 10.238, 8.757], ["W", 0.908, 12.798, 8.757], ["W", 0.0, 0.0, 8.757], ["W", 4.541, 2.56, 8.757], ["W", 0.908, 5.119, 8.757], ["W", 0.0, 7.679, 8.757], ["W", 4.541, 10.238, 8.757], ["W", 3.633, 12.798, 8.757], ["W", 2.724, 0.0, 8.757], ["W", 1.816, 2.56, 8.757], ["W", 4.541, 6.399, 6.5], ["W", 3.633, 8.959, 6.5], ["W", 2.724, 11.518, 6.5], ["W", 1.816, 14.078, 6.5], ["W", 0.908, 1.28, 6.5], ["W", 0.0, 3.839, 6.5], ["W", 1.816, 6.399, 6.5], ["W", 0.908, 8.959, 6.5], ["W", 0.0, 11.518, 6.5], ["W", 4.541, 14.078, 6.5], ["W", 3.633, 1.28, 6.5], ["W", 2.724, 3.839, 6.5], ["Ti", 2.73, 10.962, 24.634], ["Ti", 2.73, 0.724, 24.634], ["Ti", 2.73, 5.843, 24.634], ["Al", 0.005, 10.962, 24.634], ["Al", 0.005, 0.724, 24.634], ["Al", 0.005, 5.843, 24.634], ["Al", 1.366, 13.522, 24.634], ["Al", 1.366, 3.283, 24.634], ["Al", 1.366, 8.402, 24.634], ["Al", 4.094, 13.522, 24.634], ["Al", 4.094, 3.283, 24.634], ["Al", 4.094, 8.402, 24.634], ["Ti", 0.005, 9.501, 26.915], ["Ti", 0.005, 14.62, 26.915], ["Ti", 0.005, 4.382, 26.915], ["Al", 2.73, 9.501, 26.915], ["Al", 2.73, 14.62, 26.915], ["Al", 2.73, 4.382, 26.915], ["Al", 4.09, 12.06, 26.915], ["Al", 4.09, 1.822, 26.915], ["Al", 4.09, 6.941, 26.915], ["Al", 1.37, 12.06, 26.915], ["Al", 1.37, 1.822, 26.915], ["Al", 1.37, 6.941, 26.915], ["W", 0.908, 1.249, 15.535], ["W", 5.421, 3.8, 15.518], ["W", 4.511, 6.385, 15.542], ["W", 3.665, 8.972, 15.501], ["W", 2.766, 11.541, 15.544], ["W", 1.821, 14.075, 15.452], ["W", 3.627, 1.276, 15.481], ["W", 2.674, 3.813, 15.52], ["W", 1.782, 6.397, 15.55], ["W", 0.917, 8.974, 15.533], ["W", 0.022, 11.565, 15.501], ["W", 4.545, 14.103, 15.503], ["W", 1.813, 2.565, 13.271], ["W", 0.895, 5.126, 13.275], ["W", 0.0, 7.673, 13.268], ["W", 4.542, 10.233, 13.272], ["W", 3.637, 12.797, 13.249], ["W", 2.726, 0.001, 13.245], ["W", 4.545, 2.558, 13.261], ["W", 3.622, 5.117, 13.285], ["W", 2.719, 7.677, 13.274], ["W", 1.82, 10.24, 13.267], ["W", 0.911, 12.797, 13.257], ["W", 0.0, 0.004, 13.245], ["W", 2.722, 3.842, 11.024], ["W", 1.818, 6.398, 11.022], ["W", 0.906, 8.957, 11.021], ["W", 0.003, 11.515, 11.011], ["W", 4.543, 14.077, 11.011], ["W", 3.632, 1.283, 11.013], ["W", -0.004, 3.843, 11.02], ["W", 4.54, 6.4, 11.023], ["W", 3.63, 8.956, 11.02], ["W", 2.726, 11.515, 11.018], ["W", 1.816, 14.078, 11.01], ["W", 0.907, 1.281, 11.011], ["Ti", 0.001, 15.31, 17.767], ["Ti", 0.327, 5.142, 17.793], ["Ti", 5.229, 10.189, 17.795], ["Al", 2.73, 0.002, 17.649], ["Al", 3.035, 5.296, 17.75], ["Al", 2.51, 10.142, 17.762], ["Al", 4.273, 2.625, 17.715], ["Al", 4.146, 7.736, 17.859], ["Al", 3.918, 12.758, 17.733], ["Al", 1.527, 2.622, 17.749], ["Al", 1.394, 7.73, 17.878], ["Al", 1.197, 12.732, 17.714], ["Ti", 2.655, 13.892, 20.027], ["Ti", 2.774, 3.681, 20.027], ["Ti", 2.755, 8.768, 20.117], ["Al", 5.388, 13.867, 20.063], ["Al", 0.063, 3.64, 20.066], ["Al", 0.023, 8.756, 20.112], ["Al", 1.364, 1.094, 20.034], ["Al", 1.452, 6.222, 20.112], ["Al", 1.312, 11.322, 20.069], ["Al", 4.082, 1.112, 20.019], ["Al", 4.176, 6.221, 20.118], ["Al", 4.017, 11.328, 20.064], ["Ti", 5.431, 12.424, 22.331], ["Ti", 0.005, 2.183, 22.328], ["Ti", 0.034, 7.301, 22.362], ["Al", 2.706, 12.44, 22.343], ["Al", 2.732, 2.185, 22.327], ["Al", 2.755, 7.307, 22.375], ["Al", 4.076, 14.993, 22.34], ["Al", 4.111, 4.735, 22.354], ["Al", 4.1, 9.871, 22.364], ["Al", 1.347, 14.987, 22.336], ["Al", 1.384, 4.735, 22.361], ["Al", 1.374, 9.872, 22.366]]}, "run_times": ["r²SCAN relaxation of a bulk crystal, in our DFT code (1 atoms): 5 s on 8 vCPUs (AMD EPYC).", "r²SCAN relaxation of a bulk crystal, in our DFT code (4 atoms): 20 s on 16 vCPUs (Intel Xeon).", "r²SCAN relaxation of the bulk crystals on their common plane lattice, in our DFT code (4 atoms): 66 s on 16 vCPUs (AMD EPYC).", "search for the stack's forms with the learned potentials PET-MAD-XS and PET-MAD, 2 runs (120 atoms): 462 to 772 s each on 16 vCPUs (AMD EPYC, Intel Xeon).", "r²SCAN relaxation of the stack, in our DFT code, 3 runs (120 atoms): 264 to 1,056 s each on 16 vCPUs (AMD EPYC, Intel Xeon).", "r²SCAN single point, in our DFT code, 2 runs (120 atoms): 2,748 to 3,868 s each on 32 vCPUs (AMD EPYC 9755, Intel Xeon).", "r²SCAN relaxation of one of the parted halves, in our DFT code, 3 runs (60 atoms): 61 to 116 s each on 16 vCPUs (AMD EPYC, Intel Xeon).", "r²SCAN single point, in our DFT code, 3 runs (60 atoms): 690 to 2,699 s each on 16 vCPUs (AMD EPYC, Intel Xeon).", "PBEsol relaxation of a bulk crystal, in our DFT code (1 atoms): 4 s on 8 vCPUs (AMD EPYC).", "PBEsol relaxation of a bulk crystal, in our DFT code (4 atoms): 31 s on 16 vCPUs (Intel Xeon).", "PBEsol single point, in our DFT code, 2 runs (60 atoms): 271 to 1,872 s each on 16 vCPUs (AMD EPYC, Intel Xeon).", "RPBE relaxation of a bulk crystal, in our DFT code (1 atoms): 5 s on 8 vCPUs (AMD EPYC).", "RPBE relaxation of a bulk crystal, in our DFT code (4 atoms): 55 s on 16 vCPUs (Intel Xeon).", "RPBE single point, in our DFT code, 2 runs (60 atoms): 303 to 1,012 s each on 16 vCPUs (Intel Xeon).", "PBEsol single point, in our DFT code (120 atoms): 1,279 s on 32 vCPUs (Intel Xeon).", "RPBE single point, in our DFT code (120 atoms): 656 s on 32 vCPUs (AMD EPYC).", "r²SCAN transmission in our DFT code, 2 runs (240 atoms): 1,548 to 1,630 s each on 32 vCPUs (AMD EPYC, AMD EPYC 9755).", "PBEsol transmission in our DFT code (240 atoms): 1,145 s on 32 vCPUs (AMD EPYC).", "LAK transmission in our DFT code (240 atoms): 5,481 s on 32 vCPUs (Intel Xeon).", "PBEsol+SOC transmission in our DFT code (240 atoms): 581 s on one H100."]}